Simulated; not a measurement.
{"material": "amorphous In₄₈Mg₂₄Ga₂₀Zn₈ oxide", "family": "amorphous oxide semiconductors", "design": {"base": "In", "second": "Zn", "second_percent": 8, "third": "Ga", "third_percent": 20, "fourth": "Mg", "fourth_percent": 24}, "nominal_atomic_percent": {"Ga": 8.55, "In": 20.51, "Mg": 10.26, "O": 57.26, "Zn": 3.42}, "method": "One cell of this glass, which learned potentials quenched from the melt and DFT then relaxed. One cell's values scatter about the glass's. Springs kept the hot anions from pairing. So fast a quench leaves more disorder than a real glass has, and the composition may really crystallise or unmix. VASP then calculated the cells in r²SCAN+rVV10 at one k-point, without spin. A cell counts as relaxed if no force is over 0.15 eV/Å. A learned potential proposes how the ions follow a strain or a field, and directions in which it slides are pinned. That can leave one cell's modulus a fifth too high. The moduli are Voigt's averages, an upper bound. Neighbours are counted within 1.32 times the cation's usual distance to its three nearest anions, and their means are over the cations. The mean bond length averages each kind of bond's median. The formation energy is from the elements' crystals and molecules, whose runs had their own cutoff and k-meshes, with no correction. The electrons' responses are plain r²SCAN's. ε∞ is from our DFT code, by perturbation theory on a 3×3×3 mesh, with the cells as VASP had relaxed them. The ions' part of κ is VASP's, with Born charges from a finite field at one k-point. The spectrum is VASP's, of independent electrons on a 3×3×3 mesh, with the empty bands raised by HSE06's shift. Tauc's line is fitted where α is 30,000 to 200,000 per cm, and no gap is given where it ends well below the cells' lowest transitions. The index is at 633 nm, from our DFT code's ε∞, with that spectrum's dispersion.", "check_against_measurements": {"summary": "Against measurements on dense films and bulk glasses of oxides and oxynitrides, this method's mean error, and its root-mean-square error in a change, were: density 1% low and 5% (45 cases); Young's modulus 18% low and 21% (29 cases); index 1% high and 3% (34 cases); dielectric constant κ 3% low and 37% (76 cases); Tauc gap 13% low and 23% (31 cases, and 1 with no value). Over amorphous materials of all sorts, they were 1% high and 2% for 50 bond lengths, and 1% high and 13% for 53 coordination numbers. No formation energy or thermal conductivity was compared. Those cases had ε∞ from VASP's finite field at one k-point, so the index and κ with our DFT code's ε∞ haven't been compared with measurements.", "properties": {"density": {"bar": "met", "least_change_taken_as_resolved": "12%"}, "Young's modulus": {"bar": "missed, with an error in a change of 21% (23% among films), against a bar of 11% and 64% for predicting no change", "least_change_taken_as_resolved": "26%"}, "refractive index": {"bar": "missed, with an error in a change of 4.1% among films, against a bar of 3.5% and 19% for predicting no change", "least_change_taken_as_resolved": "7%"}, "dielectric constant κ": {"bar": "missed, with an error in a change of 37% (45% among films), against a bar of 15% and 90% for predicting no change", "least_change_taken_as_resolved": "57%"}, "mean bond length": {"bar": "missed, with an error in a change of 2.7% among films, against a bar of 2% and 22% for predicting no change", "least_change_taken_as_resolved": "4%"}, "mean coordination number": {"bar": "missed, with an error in a change of 13% (15% among films), against a bar of 10% and 69% for predicting no change", "least_change_taken_as_resolved": "17%"}}}, "atoms_in_the_cell": {"Ga": 9, "In": 21, "Mg": 11, "O": 59, "Zn": 3}, "density_g_per_cm3": 5.882, "mean_coordination": 5.091, "mean_bond_length_angstrom": 2.073, "formation_energy_ev_per_atom": -2.052, "static_dielectric_constant": 17.006, "refractive_index": 2.071, "electronic_dielectric_constant": 4.083, "hse06_gap_between_levels_at_gamma_ev": 2.345, "failures": ["It gave no elastic constants. They came out unstable, which this method's noise can cause."], "structure_from_the_learned_potential": {"cubic_cell_side_angstrom": 10.807, "positions_angstrom": {"Ga": [[7.547, 9.738, 10.058], [6.816, 8.389, 1.885], [10.451, 10.255, 7.41], [3.825, 2.888, 3.577], [10.593, 3.585, 2.556], [6.395, 0.953, 1.085], [9.757, 6.673, 2.25], [6.558, 3.279, 5.508], [7.681, 3.633, 2.461]], "In": [[0.895, 3.96, 5.56], [0.158, 7.499, 6.17], [4.983, 8.896, 8.061], [9.123, 9.054, 4.049], [3.434, 5.987, 8.945], [9.612, 1.356, 9.737], [3.558, 2.087, 6.656], [8.987, 4.468, 7.845], [3.434, 6.105, 5.363], [6.703, 6.279, 10.424], [1.429, 3.632, 9.152], [4.532, 3.876, 0.476], [6.394, 0.351, 4.309], [1.981, 9.598, 9.28], [0.728, 0.463, 4.362], [3.064, 9.806, 5.739], [4.311, 0.95, 9.561], [1.894, 1.59, 1.043], [3.697, 10.259, 2.334], [7.897, 8.192, 7.151], [10.096, 7.623, 9.46]], "Mg": [[6.807, 0.705, 7.507], [5.78, 5.728, 2.692], [9.125, 0.97, 1.938], [1.288, 8.06, 3.118], [5.662, 8.254, 4.92], [9.172, 4.377, 0.079], [2.444, 5.041, 2.354], [9.352, 1.932, 5.368], [3.771, 7.579, 0.677], [6.481, 3.286, 8.917], [8.236, 5.926, 4.44]], "O": [[3.771, 1.627, 2.242], [8.015, 1.87, 8.549], [9.46, 6.629, 7.714], [0.838, 8.4, 10.63], [9.664, 3.862, 6.048], [10.698, 0.824, 0.699], [10.235, 3.415, 9.461], [6.406, 7.322, 8.493], [1.941, 3.187, 7.214], [6.039, 10.373, 9.207], [9.443, 9.185, 6.158], [5.182, 1.96, 7.907], [1.565, 10.805, 2.509], [9.442, 0.313, 3.739], [6.762, 4.615, 1.221], [9.143, 2.897, 1.453], [4.051, 8.084, 6.327], [7.035, 6.922, 5.724], [2.621, 0.986, 5.187], [5.685, 10.091, 1.44], [8.051, 0.342, 0.367], [0.066, 2.588, 4.07], [7.735, 8.211, 0.207], [10.655, 0.831, 6.245], [4.932, 2.493, 5.021], [4.189, 5.322, 7.109], [3.077, 5.729, 0.478], [4.338, 4.295, 2.455], [2.594, 4.128, 4.282], [5.175, 4.894, 9.609], [9.882, 6.204, 0.326], [4.747, 6.74, 3.986], [0.71, 8.688, 7.814], [7.84, 6.957, 2.674], [1.366, 5.705, 9.169], [4.624, 10.034, 4.268], [1.303, 9.045, 4.869], [2.969, 10.759, 0.005], [3.398, 10.523, 7.849], [1.286, 3.556, 1.547], [9.829, 7.094, 4.467], [2.861, 8.428, 2.084], [0.398, 0.299, 8.891], [5.687, 2.147, 10.695], [7.405, 1.604, 5.651], [3.622, 8.035, 9.493], [6.431, 9.741, 6.536], [9.34, 4.872, 2.942], [0.904, 6.265, 2.378], [7.087, 9.27, 3.618], [7.851, 4.75, 9.535], [8.877, 9.38, 8.783], [6.984, 4.345, 4.065], [6.914, 4.155, 7.062], [2.949, 2.681, 10.202], [1.454, 5.962, 5.896], [7.032, 1.717, 2.668], [10.253, 8.58, 2.319], [5.557, 7.141, 1.211]], "Zn": [[1.165, 6.346, 0.345], [6.025, 5.897, 7.077], [0.407, 9.784, 1.15]]}}, "structure_relaxed_by_dft": {"cubic_cell_side_angstrom": 10.787, "positions_angstrom": {"Ga": [[7.534, 9.741, 10.034], [6.806, 8.375, 1.87], [10.421, 10.249, 7.419], [3.853, 2.872, 3.553], [10.581, 3.577, 2.533], [6.364, 0.955, 1.091], [9.74, 6.651, 2.282], [6.57, 3.273, 5.506], [7.659, 3.616, 2.455]], "In": [[0.878, 3.971, 5.532], [0.153, 7.501, 6.165], [4.959, 8.875, 8.046], [9.099, 9.049, 4.045], [3.416, 5.96, 8.902], [9.592, 1.367, 9.748], [3.558, 2.201, 6.618], [8.974, 4.472, 7.825], [3.425, 6.092, 5.339], [6.684, 6.271, 10.382], [1.405, 3.625, 9.155], [4.525, 3.864, 0.467], [6.365, 0.349, 4.343], [1.971, 9.562, 9.279], [0.742, 0.471, 4.366], [3.067, 9.808, 5.747], [4.293, 0.948, 9.517], [1.907, 1.573, 1.034], [3.695, 10.217, 2.316], [7.876, 8.192, 7.124], [10.046, 7.616, 9.471]], "Mg": [[6.797, 0.713, 7.495], [5.795, 5.725, 2.681], [9.1, 0.969, 1.949], [1.295, 8.026, 3.137], [5.644, 8.242, 4.901], [9.128, 4.376, 0.081], [2.459, 5.022, 2.353], [9.341, 1.93, 5.349], [3.758, 7.545, 0.664], [6.469, 3.277, 8.899], [8.217, 5.902, 4.451]], "O": [[3.817, 1.613, 2.206], [7.995, 1.868, 8.55], [9.435, 6.63, 7.712], [0.823, 8.372, 10.624], [9.625, 3.873, 6.012], [10.683, 0.829, 0.724], [10.193, 3.421, 9.447], [6.39, 7.316, 8.465], [1.893, 3.204, 7.206], [6.022, 10.356, 9.171], [9.422, 9.178, 6.142], [5.171, 1.967, 7.872], [1.589, 0.009, 2.518], [9.431, 0.325, 3.745], [6.747, 4.601, 1.202], [9.13, 2.886, 1.43], [4.041, 8.05, 6.313], [7.011, 6.915, 5.711], [2.628, 1.011, 5.202], [5.674, 10.048, 1.406], [8.036, 0.352, 0.378], [0.077, 2.582, 4.056], [7.752, 8.195, 0.187], [10.638, 0.843, 6.247], [4.961, 2.458, 4.994], [4.165, 5.245, 7.067], [3.066, 5.699, 0.479], [4.347, 4.295, 2.448], [2.617, 4.097, 4.297], [5.157, 4.888, 9.57], [9.87, 6.182, 0.344], [4.736, 6.731, 3.961], [0.704, 8.675, 7.812], [7.806, 6.929, 2.679], [1.35, 5.703, 9.146], [4.603, 10.011, 4.254], [1.307, 9.034, 4.87], [2.98, 10.718, 0.012], [3.39, 10.467, 7.861], [1.313, 3.542, 1.537], [9.797, 7.072, 4.468], [2.846, 8.388, 2.074], [0.402, 0.309, 8.907], [5.677, 2.144, 10.656], [7.413, 1.597, 5.659], [3.61, 7.996, 9.472], [6.405, 9.744, 6.491], [9.314, 4.844, 2.957], [0.908, 6.224, 2.409], [7.068, 9.267, 3.599], [7.829, 4.748, 9.509], [8.867, 9.395, 8.747], [6.958, 4.348, 4.055], [6.912, 4.154, 7.059], [2.945, 2.664, 10.166], [1.441, 5.969, 5.843], [7.026, 1.707, 2.677], [10.25, 8.56, 2.337], [5.548, 7.126, 1.187]], "Zn": [[1.157, 6.312, 0.36], [5.998, 5.881, 7.063], [0.417, 9.768, 1.166]]}}, "run_times": ["r²SCAN response to a field in our DFT code, 4 runs (98 to 103 atoms): 25 to 27 s each on one H100."]}